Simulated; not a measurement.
{"formula": "Ti4Mn5Al", "space_group": "P4/mmm", "property": "electric field gradients and quadrupole couplings", "method": {"name": "r²SCAN", "program": "dft", "known_error": "In our tests on 74 crystals, none a known magnet or with a U, 83 quadrupole couplings lay typically 10% from the measured ones, but small ones can be far off, and in four salts with nearly degenerate d orbitals Fe's Mössbauer splittings were mostly 1.6 to 3 times too large."}, "notes": ["The gradients are for atoms at rest. Vzz is the tensor's principal value of largest size. A coupling is the size of eQVzz/h, for the isotope's tabulated quadrupole moment Q (Stone, IAEA, INDC(NDS)-0833, 2021). A site's number counts its element's sites in the structure's order.", "The gradients are those of the magnetic state, whose order, uneven filling of the orbitals or slight distortion can give a site a gradient or an asymmetry that the structure's symmetry forbids. Where it makes a site's atoms differ, the largest is given. An NQR line leaves out the hyperfine field of that order, which would split it.", "The remaining notes are on the crystal's structure and ground state.", "r²SCAN can give a metal moments that are too large, or that the real one lacks, and can choose the wrong order."], "caution": "The crystal's structure or ground state is in some doubt; see the notes after the results.", "structure": {"cell": {"a": 3.045, "c": 14.974}, "sites": [["Ti", "2g", 0, 0, 0.101], ["Ti", "2g", 0, 0, 0.299], ["Mn", "1c", 0.5, 0.5, 0], ["Mn", "2h", 0.5, 0.5, 0.2013], ["Mn", "2h", 0.5, 0.5, 0.4008], ["Al", "1b", 0, 0, 0.5]], "relaxed_in": "r²SCAN", "starting_structure": "a calculated one from the Alexandria database"}, "values": {"sites": {"Ti1": {"Vzz_1e21_V_per_m2": -0.2, "asymmetry": 0.0, "isotope": "49Ti", "quadrupole_coupling_size_MHz": 1.22, "highest_NQR_line_MHz": 0.26}, "Ti2": {"Vzz_1e21_V_per_m2": 1.1, "asymmetry": 0.0, "isotope": "49Ti", "quadrupole_coupling_size_MHz": 6.56, "highest_NQR_line_MHz": 1.41}, "Mn1": {"Vzz_1e21_V_per_m2": -0.37, "asymmetry": 0.0, "isotope": "55Mn", "quadrupole_coupling_size_MHz": 2.99, "highest_NQR_line_MHz": 0.898}, "Mn2": {"Vzz_1e21_V_per_m2": 0.64, "asymmetry": 0.0, "isotope": "55Mn", "quadrupole_coupling_size_MHz": 5.09, "highest_NQR_line_MHz": 1.53}, "Mn3": {"Vzz_1e21_V_per_m2": -0.56, "asymmetry": 0.0, "isotope": "55Mn", "quadrupole_coupling_size_MHz": 4.44, "highest_NQR_line_MHz": 1.33}, "Al": {"Vzz_1e21_V_per_m2": -0.8, "asymmetry": 0.0, "Vzz_axis": "along c", "isotope": "27Al", "quadrupole_coupling_size_MHz": 2.84, "highest_NQR_line_MHz": 0.852}}}, "ground_state": {"method": "r²SCAN", "program": "dft", "energy_above_hull_meV_per_atom": 54, "magnetic_order": "ferrimagnetic", "kind_of_order_is_decided_in_this_method": false}, "notes_on_the_results": {"notes": ["By Löwdin's projections, Al's p orbital along the axis of Vzz holds 0.99 electrons, and the two across it 0.87 each on average. These counts move charge from anions to cations, so they compare only between sites with like neighbours, and to about 0.03 electron. In our tests an imbalance of under 0.2 electron followed the gradient poorly.", "At Ti1, Ti2, Mn1, Mn2 and Mn3, a coarser mesh of k-points may change the gradient by up to a quarter, or by 0.04 × 10²¹ V/m² where it is small.", "The remaining notes are on the crystal's structure and ground state.", "The magnetic order is undecided, since the lowest states are too close to rank with confidence."]}, "run_times": {"this_property": ["r²SCAN single point with electric field gradients, 2 runs (10 atoms, spin-polarised): 41 s (1,350 k-points) and 81 s (2,888 k-points) on 16 vCPUs (AMD EPYC).", "r²SCAN single point (10 atoms, 676 k-points, spin-polarised): 36 s on 16 vCPUs (AMD EPYC).", "Together these used 42 vCPU-minutes."]}}